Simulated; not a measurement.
{"series": "CH3N(CH)CH2* → CH3N(CH)CH* + H*, on the clean faces of conductors", "what_changes": "the face", "about": "These values are gathered from the members' own records, and the series may have further members that aren't given here. A pair of members is compared in the methods that have both. The methods disagree on it if two put it in opposite orders, each by more than any stated margin, and it's otherwise too close to tell if one is within that margin. Signs are counted likewise. A percentage is null where the mean size is within the margin. Agreement between methods doesn't show that they're right.", "quantities": [{"quantity": "the reaction's energy, in eV", "methods_and_checks": ["Plane-wave PAW DFT. rev-vdW-DF2 made the structures and vibrations, from starts that learned potentials proposed, and r²SCAN+rVV10, optB88-vdW and RPBE are single points on those structures. optB88-vdW is close kin to rev-vdW-DF2, so their agreement shows little, and RPBE has no dispersion, so it binds large fragments too weakly. A star marks what is adsorbed. Each fragment is alone in its cell on a clean face, where a film that grows is crowded and rough. Energies are electronic, with no zero-point energy unless they say so. Against 9 binding energies of H, O and small molecules on Ru, Rh and Ir, derived from measurements, the mean absolute error was 0.33 eV (29% of the mean size) in rev-vdW-DF2, 0.49 (43%) in r²SCAN+rVV10, 0.33 (29%) in optB88-vdW and 0.29 (25%) in RPBE. In rev-vdW-DF2, all of them were too strong. RPBE's error is mostly that of NH₃ and two alkanes, which it binds too weakly or not at all. In rev-vdW-DF2, 7 differences between them of over 0.2 eV (0.61 on average) were 25% off, and 100% had the right sign. So rev-vdW-DF2 missed our pass mark (0.2 eV and 25%, with differences under 50% off and 85% right in sign). Trends between faces are barely tested. No measured case had a halogen, a precursor or a large ligand, or was on Mo or a compound."], "members": [{"member": "Ir(111)", "rev-vdW-DF2": -0.15, "r²SCAN+rVV10": -0.19, "optB88-vdW": -0.16, "RPBE": -0.36}, {"member": "IrAl(110)", "rev-vdW-DF2": -0.23, "r²SCAN+rVV10": -0.33, "optB88-vdW": -0.16, "RPBE": -0.18}, {"member": "Mo(110)", "rev-vdW-DF2": -0.37, "r²SCAN+rVV10": -0.41, "optB88-vdW": -0.34, "RPBE": -0.35}, {"member": "Ni(111)", "rev-vdW-DF2": -0.12, "r²SCAN+rVV10": -0.08, "optB88-vdW": -0.05, "RPBE": -0.07}, {"member": "Pt(111)", "rev-vdW-DF2": 0.0, "r²SCAN+rVV10": -0.1, "optB88-vdW": 0.13, "RPBE": 0.18}, {"member": "RhAl(110)", "rev-vdW-DF2": 0.26, "r²SCAN+rVV10": 0.26, "optB88-vdW": 0.32, "RPBE": 0.43}, {"member": "RuAl(110)", "rev-vdW-DF2": -0.35, "r²SCAN+rVV10": -0.58, "optB88-vdW": -0.26, "RPBE": -0.3}], "agreement": {"margin": 0.05, "all methods but RPBE": {"on_each_member's_sign": {"agree": 5, "disagree": 1, "too_close_to_tell": 1}, "on_each_pair's_order": {"agree": 17, "disagree": 1, "too_close_to_tell": 3}}, "all methods": {"on_each_member's_sign": {"agree": 5, "disagree": 1, "too_close_to_tell": 1}, "on_each_pair's_order": {"agree": 15, "disagree": 3, "too_close_to_tell": 3}}, "r²SCAN+rVV10 against rev-vdW-DF2": {"on_each_member's_sign": {"agree": 6, "disagree": 0, "too_close_to_tell": 1}, "on_each_pair's_order": {"agree": 18, "disagree": 0, "too_close_to_tell": 3}, "mean_difference": -0.0671, "mean_absolute_difference_as_percent_of_the_mean_size": 37.2, "mean_absolute_difference_in_changes_between_members_as_percent_of_their_mean_size": 39.6}, "optB88-vdW against rev-vdW-DF2": {"on_each_member's_sign": {"agree": 5, "disagree": 0, "too_close_to_tell": 2}, "on_each_pair's_order": {"agree": 18, "disagree": 0, "too_close_to_tell": 3}, "mean_difference": 0.0629, "mean_absolute_difference_as_percent_of_the_mean_size": 31.1, "mean_absolute_difference_in_changes_between_members_as_percent_of_their_mean_size": 20.4}, "RPBE against rev-vdW-DF2": {"on_each_member's_sign": {"agree": 6, "disagree": 0, "too_close_to_tell": 1}, "on_each_pair's_order": {"agree": 16, "disagree": 2, "too_close_to_tell": 3}, "mean_difference": 0.0443, "mean_absolute_difference_as_percent_of_the_mean_size": 49.3, "mean_absolute_difference_in_changes_between_members_as_percent_of_their_mean_size": 54.4}}}, {"quantity": "the barrier, as the rise from the reactants to the highest of them, the top and the products, in eV", "methods_and_checks": ["Plane-wave PAW DFT. rev-vdW-DF2 made the structures and vibrations, from starts that learned potentials proposed, and r²SCAN+rVV10, optB88-vdW and RPBE are single points on those structures. optB88-vdW is close kin to rev-vdW-DF2, so their agreement shows little, and RPBE has no dispersion, so it binds large fragments too weakly. A star marks what is adsorbed. Each fragment is alone in its cell on a clean face, where a film that grows is crowded and rough. Energies are electronic, with no zero-point energy unless they say so. Against 15 barriers of small molecules on Ru, Rh, Ir and NiAl, derived from measurements (three are those of functionals that match molecular beams, one of them RPBE), the mean absolute error was 0.41 eV (46% of the mean size) in rev-vdW-DF2, 0.50 (55%) in r²SCAN+rVV10, 0.35 (39%) in optB88-vdW and 0.16 (18%) in RPBE. On average rev-vdW-DF2 put the 7 from the gas 0.56 eV (77%) too low, the 5 splittings on the surface 0.29 eV (31%) too low and the 3 recombinations 0.28 eV (22%) too high. In rev-vdW-DF2, 29 differences between them of over 0.2 eV (0.87 on average) were 58% off, and 86% had the right sign. So rev-vdW-DF2 missed our pass mark (0.2 eV and 25%, with differences under 50% off and 85% right in sign). RPBE met it. Trends between faces are barely tested. No measured case had a halogen, a precursor or a large ligand, or was on Mo or a silicide."], "members": [{"member": "Ir(111)", "rev-vdW-DF2": 0.54, "r²SCAN+rVV10": 0.52, "optB88-vdW": 0.57, "RPBE": 0.34}, {"member": "IrAl(110)", "rev-vdW-DF2": 0.89, "r²SCAN+rVV10": 0.89, "optB88-vdW": 0.95, "RPBE": 1.03}, {"member": "Mo(110)", "rev-vdW-DF2": 0.49, "r²SCAN+rVV10": 0.5, "optB88-vdW": 0.56, "RPBE": 0.53}, {"member": "Ni(111)", "rev-vdW-DF2": 0.5, "r²SCAN+rVV10": 0.51, "optB88-vdW": 0.6, "RPBE": 0.59}, {"member": "Pt(111)", "rev-vdW-DF2": 0.72, "r²SCAN+rVV10": 0.71, "optB88-vdW": 0.82, "RPBE": 0.9}, {"member": "RhAl(110)", "rev-vdW-DF2": 0.75, "r²SCAN+rVV10": 0.75, "optB88-vdW": 0.8, "RPBE": 0.9}, {"member": "RuAl(110)", "rev-vdW-DF2": 0.29, "r²SCAN+rVV10": 0.13, "optB88-vdW": 0.42, "RPBE": 0.57}], "agreement": {"margin": 0.05, "all methods but RPBE": {"on_each_member's_sign": {"agree": 7, "disagree": 0}, "on_each_pair's_order": {"agree": 17, "disagree": 0, "too_close_to_tell": 4}}, "all methods": {"on_each_member's_sign": {"agree": 7, "disagree": 0}, "on_each_pair's_order": {"agree": 14, "disagree": 1, "too_close_to_tell": 6}}, "r²SCAN+rVV10 against rev-vdW-DF2": {"on_each_member's_sign": {"agree": 7, "disagree": 0}, "on_each_pair's_order": {"agree": 17, "disagree": 0, "too_close_to_tell": 4}, "mean_difference": -0.0243, "mean_absolute_difference_as_percent_of_the_mean_size": 5.0, "mean_absolute_difference_in_changes_between_members_as_percent_of_their_mean_size": 22.8}, "optB88-vdW against rev-vdW-DF2": {"on_each_member's_sign": {"agree": 7, "disagree": 0}, "on_each_pair's_order": {"agree": 17, "disagree": 0, "too_close_to_tell": 4}, "mean_difference": 0.0771, "mean_absolute_difference_as_percent_of_the_mean_size": 12.9, "mean_absolute_difference_in_changes_between_members_as_percent_of_their_mean_size": 17.3}, "RPBE against rev-vdW-DF2": {"on_each_member's_sign": {"agree": 7, "disagree": 0}, "on_each_pair's_order": {"agree": 14, "disagree": 1, "too_close_to_tell": 6}, "mean_difference": 0.0971, "mean_absolute_difference_as_percent_of_the_mean_size": 25.8, "mean_absolute_difference_in_changes_between_members_as_percent_of_their_mean_size": 70.1}}}]}